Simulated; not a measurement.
{"formula": "Co2Sc2O7", "space_group": "I4_1/a", "property": "altermagnetism and spin splitting", "method": {"name": "r²SCAN+U (U = 2.3 eV on Co)", "program": "dft", "known_error": "Its classing of a given order agreed with a second analysis for all 137 antiferromagnets in our tests, and r²SCAN overstated the largest splitting by 40% in the one metal that we set against photoemission (Yang et al., arXiv:2405.12575)."}, "notes": ["These values belong to the calculated collinear order, which may well not be the real one, and another order would have others.", "The remaining notes are on the crystal's structure and ground state.", "In our tests on oxides, the gap in r²SCAN with a U missed measured ones by 0.5 eV on average, and was about as often too wide as too narrow.", "r²SCAN+U can choose the wrong magnetic order, or give one to a crystal that really has none.", "With a U, an order of the d orbitals can distort a crystal far more than it really does."], "caution": "Some of these results are doubtful; see the notes after them.", "structure": {"origin_choice": 2, "cell": {"a": 6.701, "c": 9.494}, "sites": [["Co", "8c", 0, 0, 0], ["Sc", "8d", 0, 0, 0.5], ["O", "4b", 0, 0.25, 0.625], ["O", "8e", 0, 0.25, 0.3335], ["O", "16f", 0.2087, 0.0404, 0.1281]], "relaxed_in": "r²SCAN+U (U = 2.3 eV on Co)", "starting_structure": "a guess, made by putting other elements into another crystal's structure, and relaxing or resizing it with learned potentials"}, "values": {"is_altermagnet": true, "largest_spin_moment_within_a_sphere_μB": 1.02, "wave_type": "d", "mean_splitting_in_the_top_1_eV_of_filled_states_eV": 0.038, "mean_splitting_in_the_bottom_1_eV_of_empty_states_eV": 0.059, "largest_splitting_in_those_filled_states_eV": 0.232, "is_clearly_below_other_sorts_of_order": false, "best_other_order_less_best_altermagnet_meV_per_magnetic_atom": 0.5}, "ground_state": {"method": "r²SCAN+U", "program": "dft", "energy_above_hull_meV_per_atom": 67, "magnetic_order": "antiferromagnetic"}, "notes_on_the_results": {"notes": ["In the calculated order, spins are opposed in 2/3 of the Co–Co pairs at 3.35 Å. The real crystal's pattern can be another.", "It is an altermagnet, of d-wave type. No translation or inversion takes one spin's atoms to the other's, but a twofold rotation does. So the two spins' bands are split, with a sign that changes across two surfaces through Γ. Of the orders that were searched, the best that isn't an altermagnet lies within 0.5 meV per Co of it, which is too close to rank. That compares the best order of each sort on the structure and k-points of the search's rougher runs, and so leaves out what each gains by relaxing. An order that alternates from cell to cell is no altermagnet. For each of the 5 distinct ways to double the cell, the one that is most like this order was also run, with no atom moved from this order's own relaxed structure. The lowest of those, which alternates across the (001) planes, lies 0.5 meV per Co higher. The energy that is given for the best other order counts the lowest of the doubled cells too.", "The splittings leave out spin–orbit coupling, and are between each band and the same band of the other spin at its k-point. A mean splitting is over a mesh of 1,009 k-points that is skewed to keep off the planes where symmetry allows no splitting. The largest splitting found in the top 1 eV of the filled states is 0.23 eV, between −0.62 and −0.39 eV from the valence top, at a point near k = (0.17, 0.33, 0.5). Bands are paired in order of energy, which understates a splitting where they cross. Here k is in the reciprocal axes of the conventional cell.", "Its class and wave type belong to the distorted crystal, and can be others in space group Fd-3m, with which the relaxation began.", "The remaining notes are on the crystal's structure and ground state.", "The crystal's structure is within 0.1 Å of space group Fd-3m.", "The crystal's relaxation began in space group Fd-3m with 22 atoms in the primitive cell, and didn't keep that symmetry."]}, "run_times": {"this_property": ["r²SCAN+U single point with band energies, 2 runs (22 atoms, 192 k-points, bands at 252 k-points, spin-polarised): 1.9 to 2.0 min each on 16 vCPUs.", "r²SCAN+U single point, 6 runs (spin-polarised): from 24 s (22 atoms, 128 k-points) to 2.3 min (44 atoms, 64 k-points) on 16 vCPUs (AMD EPYC), summing to 8.6 min.", "Together these used 3.3 vCPU-hours."]}}